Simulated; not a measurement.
{"material": "amorphous SiO₂/largely crystalline HfO₂ with an oxide layer of 75% Sr and 25% Ta", "family": "dipole layers between amorphous silica and largely crystalline hafnia", "design": {"dopant": "Sr", "codopant": "Ta", "share": 25}, "added_cations_1e14_per_cm2": {"Sr": 5.44, "Ta": 1.81}, "method": "Learned potentials made this structure. NEP89 quenched the two films, and PET-MAD relaxed them, and then, with every mass set to 25 u, melted the middle of the stack at 5000 K, held it at 3200 K for 4.5 ps, cooled it to 1400 K in 9 ps and then to 100 K, and relaxed it. r²SCAN at 500 eV (PAW, Γ point, dipole correction) then relaxed it for up to 12 steps, towards 0.12 eV/Å. Atoms tagged 0 stayed where the potentials put them, and those tagged 2 moved as one body. The undoped stacks' and crystalline oxides' values were calculated beforehand in the DFT code, with the same PAW files. A threshold shift is the vacuum step of a blank, which is the same stack with a layer of HfO₂, less this stack's.", "check_against_measurements": "This method missed its check: for six elements, differences between mean shifts were 0.32 V off, where 0.25 was allowed and predicting no change gives 0.44. That supports a large change's direction, and not its size. The other quantities are unchecked. Measured with Sr alone, in other stacks: the most negative of five caps of unknown dose (Kirsch et al., Applied Physics Letters, 2008), whose shifts were 0.25 to 0.6 V in size (Sivasubramani et al., VLSI Symposium 2007).", "limits": "There is no silicon channel, gate metal or fixed charge, and the layer was put at the interface by hand. The potentials have no explicit long-range electrostatics. PET-MAD's energies favour large dipoles more than r²SCAN's do, so it probably exaggerates differences between layers. The slab's free faces can set its gap. The melt's height is fixed by an assumed volume for each oxide, which the added thickness mostly repeats.", "note": "This is one small glass. Its step scatters from glass to glass by 0.6 to 1.2 V, depending on the layer, so only the mean of many is a prediction. A state's shares are as the DFT code divides it among the atoms, and another division would give other shares.", "zero_of_the_shifts": "The blank only adds HfO₂ to HfO₂, which should shift nothing, yet its vacuum step lies 0.26 ± 0.05 V from that of the stack with no layer, for an unknown cause. So the zero of these shifts is unsure by about that much, and those from the blank were mostly more negative than the measured ones.", "threshold_shift_of_all_cells_V": {"mean": -0.908, "standard_error": 0.078, "cells": 128, "mean_from_the_stack_with_no_layer": -0.643}, "r2SCAN": {"vacuum_step_hafnia_less_silica_eV": -0.248, "slab_gap_eV": 3.71, "highest_filled_state_shares": {"Si": 0.04, "O": 0.94, "Hf": 0.0, "Sr": 0.01, "Ta": 0.0}, "lowest_empty_state_shares": {"Si": 0.0, "O": 0.45, "Hf": 0.54, "Sr": 0.0, "Ta": 0.01}, "threshold_shift_V": -1.019, "largest_force_left_eV_per_angstrom": 0.099, "dopants": {"Sr": {"effective_coordination_number": 5.2, "oxygen_bond_angstrom": 2.546, "share_of_its_oxygens_on_Si": 0.52, "share_of_its_oxygens_on_Hf": 0.48}, "Ta": {"effective_coordination_number": 5.44, "oxygen_bond_angstrom": 1.976, "share_of_its_oxygens_on_Si": 0.36, "share_of_its_oxygens_on_Hf": 0.73}}, "Si_O_Si_bridges": 42, "oxygens_on_one_Si": 12, "O_O_bonds": 0}, "structure_from_the_learned_potentials": {"cell_angstrom": [10.5, 10.5, 29.0], "elements": "Si O Si O O O O O O Si O O Si O O O Si O O O Si O O O Si O O O O O Si O Si Si Si Si Si Si O O O O O Si Si O O O Si O O Si O Si Si O O Si O Si O O O O Si O O O O O Si O O O O Hf O O O O Hf O O Hf O Hf Hf O O O O O Hf O Hf O Hf O Hf Hf Hf O Hf O Hf O Hf O Hf O O Hf O O Hf O Hf O O O O O O Hf Hf Hf Hf O O O O Hf O O O O O O O O O Hf O O O Sr O O O O Sr Sr Sr O O Sr O Sr O O Ta O Ta", "tags": "1101011001111011100000001111101011110001110010010010100110011011100100011222211212221212111121121112121222112221121122111211122112222222111122121111111111111111111", "positions_angstrom": [[0.9, 8.19, 11.564], [1.982, 8.049, 12.754], [9.562, 9.841, 6.431], [8.043, 5.856, 12.409], [8.583, 8.67, 5.823], [9.806, 2.268, 11.502], [3.536, 2.621, 11.337], [3.155, 3.699, 7.986], [9.185, 4.072, 5.726], [2.104, 0.692, 14.153], [2.592, 0.295, 9.978], [0.016, 7.783, 15.17], [7.193, 7.602, 9.647], [2.905, 9.26, 7.718], [4.194, 8.656, 10.01], [5.802, 3.653, 9.69], [2.823, 9.251, 9.401], [1.441, 1.63, 7.421], [7.373, 2.01, 5.905], [2.531, 6.176, 7.436], [7.741, 3.559, 6.357], [5.068, 5.57, 7.715], [2.299, 7.861, 5.495], [6.284, 1.317, 8.177], [3.402, 1.074, 11.306], [1.027, 2.921, 9.674], [6.685, 8.869, 10.538], [5.46, 5.055, 11.943], [5.012, 8.698, 12.629], [8.574, 0.166, 7.447], [5.498, 8.732, 14.203], [7.752, 3.458, 8.012], [5.22, 9.272, 11.145], [6.844, 2.596, 9.075], [5.351, 5.08, 10.328], [8.17, 2.064, 11.811], [7.122, 0.737, 6.92], [2.515, 6.272, 5.818], [0.587, 4.054, 7.441], [4.881, 0.347, 11.217], [6.272, 4.671, 14.354], [3.801, 5.411, 9.866], [2.121, 0.061, 5.517], [1.067, 1.28, 5.852], [6.837, 4.799, 12.878], [4.037, 5.784, 5.341], [10.129, 0.573, 5.518], [1.584, 8.371, 10.014], [3.575, 5.255, 8.27], [0.416, 9.106, 6.942], [7.439, 3.377, 12.374], [7.108, 8.424, 6.521], [2.472, 8.263, 16.855], [5.492, 5.781, 6.155], [1.964, 9.177, 6.392], [6.268, 6.316, 9.86], [4.294, 7.949, 15.054], [1.657, 3.068, 8.158], [7.347, 8.009, 8.081], [0.225, 3.58, 11.042], [8.654, 7.157, 10.135], [6.373, 9.893, 6.362], [10.414, 9.444, 11.658], [1.097, 4.102, 12.217], [9.191, 6.088, 11.243], [0.985, 2.749, 5.143], [1.237, 5.369, 5.27], [7.726, 1.88, 10.213], [6.233, 7.219, 5.889], [6.572, 4.59, 5.829], [0.334, 4.105, 5.84], [6.982, 8.269, 14.338], [7.359, 9.785, 19.21], [2.457, 8.15, 22.036], [0.694, 3.216, 23.851], [4.206, 7.036, 22.323], [5.951, 5.629, 21.837], [7.908, 1.604, 20.217], [4.231, 1.29, 20.193], [7.71, 0.409, 23.788], [5.999, 1.021, 19.262], [4.202, 3.22, 23.85], [0.7, 0.407, 23.794], [4.2, 1.785, 22.325], [5.242, 10.187, 15.047], [0.706, 7.033, 22.33], [9.53, 5.894, 19.565], [7.698, 3.219, 23.847], [6.168, 2.867, 18.663], [2.259, 5.845, 15.037], [10.34, 9.27, 18.531], [9.052, 10.191, 16.001], [9.448, 4.369, 23.424], [2.512, 9.32, 19.49], [6.06, 4.464, 19.848], [2.444, 0.372, 21.839], [9.247, 0.015, 19.654], [7.88, 0.831, 12.723], [9.404, 3.025, 19.464], [2.448, 4.368, 23.425], [2.407, 0.744, 19.576], [5.95, 2.9, 22.029], [9.551, 8.446, 16.78], [4.198, 5.66, 23.791], [0.696, 1.782, 22.322], [4.212, 8.468, 23.851], [6.688, 7.844, 18.637], [8.669, 2.794, 15.508], [5.951, 4.37, 23.419], [7.705, 8.469, 23.849], [5.956, 8.152, 22.028], [2.041, 7.752, 14.735], [10.445, 6.794, 17.813], [9.449, 5.629, 21.844], [1.629, 7.764, 18.645], [0.631, 6.974, 20.279], [9.459, 9.621, 23.42], [9.459, 8.15, 22.036], [4.998, 8.444, 17.652], [7.865, 7.532, 17.178], [9.339, 4.428, 18.083], [0.71, 8.465, 23.857], [2.72, 6.036, 18.7], [2.411, 4.532, 19.905], [9.909, 1.517, 16.066], [7.701, 1.785, 22.318], [5.959, 9.618, 23.42], [7.931, 7.094, 20.118], [5.213, 0.511, 17.509], [5.953, 0.376, 21.837], [7.697, 5.661, 23.796], [7.706, 7.036, 22.324], [4.202, 0.409, 23.793], [2.447, 2.897, 22.039], [9.454, 0.375, 21.833], [2.442, 5.624, 21.841], [0.51, 1.377, 20.18], [2.574, 9.874, 14.986], [0.949, 2.981, 16.406], [4.12, 3.606, 16.523], [0.7, 5.658, 23.801], [2.457, 9.618, 23.425], [0.394, 4.245, 20.121], [9.448, 2.903, 22.031], [2.706, 0.592, 17.407], [8.904, 9.419, 13.559], [2.977, 1.913, 14.854], [9.422, 1.401, 18.155], [8.043, 4.336, 20.214], [0.533, 0.923, 14.448], [6.319, 2.389, 15.364], [10.224, 5.052, 15.856], [3.178, 4.188, 13.144], [2.439, 2.812, 18.727], [5.804, 6.015, 18.694], [10.422, 0.464, 9.932], [4.22, 4.132, 20.468], [4.304, 6.041, 16.625], [0.014, 6.824, 11.786], [9.616, 4.688, 10.533], [2.714, 2.482, 16.785], [2.501, 0.55, 12.586], [4.061, 9.677, 16.535]]}, "structure_after_r2SCAN": {"cell_angstrom": [10.5, 10.5, 29.0], "elements": "Si O Si O O O O O O Si O O Si O O O Si O O O Si O O O Si O O O O O Si O Si Si Si Si Si Si O O O O O Si Si O O O Si O O Si O Si Si O O Si O Si O O O O Si O O O O O Si O O O O Hf O O O O Hf O O Hf O Hf Hf O O O O O Hf O Hf O Hf O Hf Hf Hf O Hf O Hf O Hf O Hf O O Hf O O Hf O Hf O O O O O O Hf Hf Hf Hf O O O O Hf O O O O O O O O O Hf O O O Sr O O O O Sr Sr Sr O O Sr O Sr O O Ta O Ta", "tags": "1101011001111011100000001111101011110001110010010010100110011011100100011222211212221212111121121112121222112221121122111211122112222222111122121111111111111111111", "positions_angstrom": [[1.172, 8.118, 11.438], [2.359, 7.911, 12.489], [9.562, 9.841, 6.431], [8.235, 5.776, 12.261], [8.583, 8.67, 5.823], [9.901, 2.246, 11.482], [3.631, 2.646, 11.053], [3.155, 3.699, 7.986], [9.185, 4.072, 5.726], [2.645, 0.565, 13.911], [2.746, 0.272, 9.829], [0.638, 7.742, 14.868], [7.324, 7.574, 9.623], [2.905, 9.26, 7.718], [4.43, 8.706, 9.848], [5.872, 3.672, 9.695], [2.988, 9.216, 9.342], [1.441, 1.63, 7.421], [7.373, 2.01, 5.905], [2.531, 6.176, 7.436], [7.741, 3.559, 6.357], [5.068, 5.57, 7.715], [2.299, 7.861, 5.495], [6.284, 1.317, 8.177], [3.642, 1.095, 11.034], [1.107, 2.883, 9.681], [6.948, 8.926, 10.436], [5.602, 5.034, 11.943], [5.227, 8.863, 12.409], [8.574, 0.166, 7.447], [5.964, 8.688, 13.855], [7.752, 3.458, 8.012], [5.47, 9.391, 10.927], [6.872, 2.58, 9.078], [5.421, 5.097, 10.326], [8.273, 2.022, 11.77], [7.122, 0.737, 6.92], [2.515, 6.272, 5.818], [0.587, 4.054, 7.441], [5.165, 0.476, 10.861], [6.613, 4.754, 14.342], [3.862, 5.42, 9.867], [2.121, 0.061, 5.517], [1.067, 1.28, 5.852], [7.03, 4.803, 12.822], [4.037, 5.784, 5.341], [10.129, 0.573, 5.518], [1.81, 8.246, 9.893], [3.575, 5.255, 8.27], [0.416, 9.106, 6.942], [7.528, 3.311, 12.383], [7.108, 8.424, 6.521], [3.104, 8.172, 16.527], [5.492, 5.781, 6.155], [1.964, 9.177, 6.392], [6.335, 6.344, 9.882], [4.858, 7.84, 14.746], [1.657, 3.068, 8.158], [7.347, 8.009, 8.081], [0.349, 3.538, 11.06], [8.801, 7.073, 9.998], [6.373, 9.893, 6.362], [10.756, 9.424, 11.54], [1.202, 4.039, 12.262], [9.38, 6.067, 11.138], [0.985, 2.749, 5.143], [1.237, 5.369, 5.27], [7.811, 1.883, 10.179], [6.233, 7.219, 5.889], [6.572, 4.59, 5.829], [0.334, 4.105, 5.84], [7.41, 8.12, 13.778], [8.123, 9.664, 18.826], [3.251, 8.015, 21.665], [1.488, 3.082, 23.48], [5.0, 6.902, 21.951], [6.746, 5.495, 21.466], [8.686, 1.485, 19.865], [5.006, 1.184, 19.835], [8.504, 0.275, 23.417], [6.77, 0.897, 18.91], [4.996, 3.086, 23.478], [1.495, 0.273, 23.422], [4.994, 1.651, 21.953], [5.84, 10.081, 14.791], [1.5, 6.899, 21.958], [10.297, 5.771, 19.214], [8.492, 3.085, 23.476], [6.964, 2.733, 18.273], [2.812, 5.735, 14.759], [11.156, 9.176, 18.253], [9.663, 10.111, 15.796], [10.243, 4.234, 23.053], [3.401, 9.188, 19.089], [6.851, 4.34, 19.461], [3.239, 0.238, 21.468], [10.015, -0.099, 19.326], [8.008, 0.774, 12.674], [10.181, 2.914, 19.132], [3.242, 4.234, 23.053], [3.188, 0.608, 19.235], [6.744, 2.766, 21.658], [10.301, 8.38, 16.529], [4.993, 5.526, 23.419], [1.49, 1.648, 21.951], [5.007, 8.334, 23.48], [7.435, 7.724, 18.248], [9.21, 2.692, 15.181], [6.745, 4.236, 23.047], [8.5, 8.334, 23.478], [6.751, 8.018, 21.656], [2.647, 7.647, 14.453], [11.189, 6.7, 17.491], [10.243, 5.494, 21.472], [2.409, 7.634, 18.338], [1.42, 6.836, 19.931], [10.253, 9.487, 23.049], [10.254, 8.016, 21.664], [5.715, 8.285, 17.291], [8.6, 7.442, 16.776], [10.087, 4.308, 17.743], [1.505, 8.331, 23.485], [3.509, 5.92, 18.34], [3.192, 4.428, 19.551], [10.489, 1.472, 15.782], [8.496, 1.65, 21.947], [6.753, 9.484, 23.048], [8.7, 6.987, 19.732], [5.873, 0.367, 17.232], [6.748, 0.242, 21.466], [8.491, 5.527, 23.425], [8.5, 6.902, 21.952], [4.997, 0.275, 23.421], [3.241, 2.762, 21.668], [10.249, 0.241, 21.461], [3.237, 5.49, 21.47], [1.294, 1.239, 19.826], [3.178, 9.755, 14.685], [1.559, 2.917, 16.069], [4.735, 3.456, 16.176], [1.494, 5.523, 23.43], [3.252, 9.484, 23.053], [1.173, 4.138, 19.757], [10.242, 2.769, 21.66], [3.361, 0.488, 17.056], [9.301, 9.433, 13.434], [3.53, 1.809, 14.528], [10.185, 1.299, 17.835], [8.818, 4.217, 19.881], [1.078, 0.802, 14.197], [6.853, 2.234, 15.111], [10.807, 5.001, 15.49], [3.399, 4.009, 13.037], [3.147, 2.684, 18.405], [6.607, 5.874, 18.288], [10.609, 0.471, 9.876], [5.01, 4.013, 20.071], [5.138, 5.856, 16.178], [0.181, 6.83, 11.693], [9.834, 4.671, 10.45], [3.311, 2.379, 16.473], [2.932, 0.434, 12.336], [4.69, 9.537, 16.272]]}, "run_times": ["melt and quench of 2 cells with the learned potential PET-MAD, 64 runs (163 atoms): 2,571 to 5,003 s each on 4 vCPUs (AMD EPYC, Intel Xeon).", "r²SCAN relaxation, 128 runs (163 atoms): 130 to 856 s each on 16 vCPUs (AMD EPYC, Intel Xeon).", "HSE06 single point, 4 runs (163 atoms): 419 to 709 s each on 16 vCPUs (AMD EPYC, Intel Xeon)."]}